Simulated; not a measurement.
{"material": "amorphous Hf₅₁La₃₇Zr₁₂ oxynitride with 46% N", "nominal_atomic_percent": {"Hf": 20.6, "La": 14.95, "N": 27.42, "O": 32.19, "Zr": 4.85}, "how_its_cells_were_made": "The learned potential PET-MAD-S 1.6 cooled 6 melts of about 100 atoms (starting temperature 4300 to 4500 K) at 94 to 99 K/ps, with its pressure corrected to DFT's, to 45% of their starting temperature, and then to 300 K in a few ps. VASP, in r²SCAN+rVV10 without spin, then relaxed each glass's atoms and volume at 0 K. Springs kept the hot anions from pairing. So fast a quench leaves more disorder than a real glass has, and the composition may really crystallise or unmix.", "cell": "Number 4 of 6. One cell's values scatter about the glass's.", "atoms_in_the_cell": {"Hf": 22, "La": 15, "N": 29, "O": 33, "Zr": 5}, "structure": {"method": "A learned potential's quench, last relaxed in r²SCAN+rVV10 by our DFT code.", "cubic_cell_side_angstrom": 11.671, "positions_angstrom": {"Hf": [[6.66, 9.53, 6.15], [3.06, 2.67, 1.85], [3.71, 3.01, 10.5], [3.18, 7.78, 6.76], [4.08, 4.87, 7.91], [10.5, 0.51, 9.96], [5.1, 1.7, 7.39], [0.35, 2.38, 0.26], [6.47, 6.59, 6.61], [6.61, 3.69, 2.03], [7.41, 0.59, 4.31], [5.8, 8.47, 3.31], [7.24, 4.12, 8.43], [9.82, 0.13, 6.48], [2.63, 8.11, 2.93], [0.43, 9.04, 8.89], [8.48, 9.46, 8.68], [1.77, 11.35, 2.59], [6.34, 3.32, 5.29], [9.26, 3.92, 11.02], [4.39, 9.99, 8.64], [3.9, 5.54, 4.32]], "La": [[1.41, 11.31, 6.97], [6.69, 1.25, 10.31], [8.8, 5.71, 4.32], [9.7, 1.95, 2.52], [4.24, 11.22, 4.75], [1.47, 5.55, 10.07], [4.13, 5.8, 0.76], [0.57, 5.08, 2.31], [9.15, 9.34, 3.76], [8.5, 10.5, 0.56], [8.19, 6.99, 0.61], [2.47, 2.45, 5.2], [4.72, 10.56, 0.84], [0.37, 5.55, 6.2], [0.21, 8.72, 0.66]], "N": [[1.94, 3.68, 0.34], [5.91, 5.71, 8.45], [0.93, 1.44, 1.97], [7.43, 2.54, 3.49], [2.63, 4.07, 3.31], [2.09, 7.11, 4.71], [2.17, 10.36, 0.76], [11.53, 10.46, 10.31], [7.56, 4.9, 6.22], [4.52, 9.5, 6.53], [4.54, 6.29, 6.13], [6.96, 8.31, 7.88], [6.54, 10.37, 4.23], [0.39, 7.56, 10.12], [9.67, 8.63, 1.66], [4.04, 9.59, 2.99], [4.43, 6.88, 2.93], [8.41, 5.38, 9.74], [11.03, 0.98, 7.92], [4.35, 3.53, 6.31], [5.76, 1.27, 5.35], [1.29, 8.78, 6.92], [2.43, 10.31, 9.01], [8.24, 10.63, 6.87], [11.27, 5.02, 8.42], [0.91, 9.38, 3.15], [5.23, 3.02, 9.11], [4.77, 3.39, 0.86], [7.17, 7.8, 4.93]], "O": [[8.66, 11.24, 9.79], [1.88, 6.97, 1.35], [0.79, 3.27, 6.47], [5.53, 4.42, 3.75], [10.52, 7.43, 4.97], [2.24, 3.34, 8.97], [3.63, 1.0, 10.98], [4.12, 7.87, 8.64], [5.54, 0.03, 8.53], [3.74, 5.13, 10.15], [10.14, 8.4, 8.35], [8.01, 8.5, 10.42], [10.69, 3.63, 1.13], [10.91, 4.71, 4.1], [10.98, 10.46, 5.59], [6.61, 0.1, 0.58], [10.14, 0.94, 0.26], [1.85, 0.09, 4.67], [5.25, 9.44, 10.38], [5.97, 6.67, 11.48], [3.31, 0.88, 6.86], [8.25, 2.73, 9.66], [0.88, 1.35, 10.21], [2.34, 5.98, 7.67], [10.8, 2.93, 10.18], [7.68, 5.4, 2.27], [9.24, 1.21, 5.0], [7.99, 3.08, 0.7], [7.02, 2.5, 7.16], [8.76, 11.48, 2.76], [10.37, 5.81, 11.37], [6.76, 8.87, 1.68], [3.56, 0.8, 2.59]], "Zr": [[0.31, 2.91, 8.42], [10.11, 6.45, 9.4], [5.99, 7.49, 9.64], [1.94, 11.35, 10.68], [0.41, 8.67, 5.04]]}}, "density": {"method": "The volume that VASP's r²SCAN+rVV10 gave after the learned potential's quench.", "known_error": "It was 4% from the measured density (root mean square) in 45 oxide glasses and dense films.", "g_per_cm3": 7.73}, "thermal_conductivity": {"method": "Calculated by the harmonic theory of Allen and Feldman, in r²SCAN+rVV10 without spin, by our plane-wave PAW DFT code. That relaxed the cell's atoms again at its volume, to 0.003 eV/Å, and found its force constants by perturbation theory, at 500 eV and Γ. They were interpolated to 4×4×4 wavevectors, with the long-ranged forces of the Born charges. A mode's diffusivity sums its couplings to the others by the heat flux, and we gave that sum's delta function a Gaussian's standard deviation of 0.92 meV, which is four spacings of the lower half of the modes. The modes have Bose–Einstein statistics, and the structure is frozen at every temperature. Anharmonicity, the long free paths of sound waves, any electrons' heat and a film's interfaces are left out.", "known_error": "It usually reads low, and it failed its check on films. For about 55 bulk oxide glasses at room temperature, it gave a median 0.8 of the measured value, and 0.65 to 1.1 for eight in ten. About a quarter of those were measured as diffusivities, which we multiplied by our own heat capacities. For 19 oxide and nitride films the median was 0.8 too, but that range was 0.5 to 1.6, and it predicted the changes between one laboratory's films no better than assuming none. In–Zn and In–Ga–Zn oxides read 0.45 to 0.75, and no oxide of Hf or Zr could be checked. Other temperatures are nearly unchecked, and the cold values can be much lower still, as Si₃N₄'s was at 100 K.", "at_300_k_w_per_m_k": 0.716, "along_x_y_and_z_at_300_k_w_per_m_k": [0.66, 0.746, 0.741], "by_temperature_w_per_m_k": {"100 K": 0.387, "150 K": 0.511, "200 K": 0.603, "250 K": 0.669, "300 K": 0.716, "400 K": 0.773, "500 K": 0.804, "600 K": 0.823}}, "dielectric_response": {"method": "Perturbation theory in r²SCAN+rVV10 by our DFT code, on a shifted 2×2×2 mesh, with the ions' part from the harmonic modes at Γ. One soft mode can dominate that part in a cell.", "known_error": "These weren't themselves checked against measurements. In 356 oxide cells both constants were a median 2% above those of a method in VASP, whose static constant erred by about 25% against measured oxides. That one was 1.6 to 1.8 times too high for five of nine films with much La or Zr, and only 0.4 to 0.6 of the four highest measured constants, those of Nb₂O₅, SrTa₂O₆, LaLuO₃ and a bismuth borate.", "electronic_dielectric_constant": 5.61, "static_dielectric_constant": 24.5, "mean_born_charges_e": {"Hf": 4.5, "La": 4.22, "N": -3.33, "O": -2.71, "Zr": 4.79}}, "run_times": ["r²SCAN+rVV10 relaxation, perturbation theory with a field and Allen–Feldman sums in our DFT code (104 atoms): 1,060 s on 16 vCPUs (AMD EPYC)."]}